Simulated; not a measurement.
{"material": "amorphous Ga₄₅In₄₀Sn₁₅ oxide", "family": "amorphous oxide semiconductors", "design": {"base": "Ga", "second": "Sn", "second_percent": 15, "third": "In", "third_percent": 40, "fourth": null, "fourth_percent": 0}, "nominal_atomic_percent": {"Ga": 17.48, "In": 15.53, "O": 61.17, "Sn": 5.83}, "method": "One cell of this glass, which learned potentials quenched from the melt and DFT then relaxed. One cell's values scatter about the glass's. Springs kept the hot anions from pairing. So fast a quench leaves more disorder than a real glass has, and the composition may really crystallise or unmix. VASP then calculated the cells in r²SCAN+rVV10 at one k-point, without spin. A cell counts as relaxed if no force is over 0.15 eV/Å. A learned potential proposes how the ions follow a strain or a field, and directions in which it slides are pinned. That can leave one cell's modulus a fifth too high. The moduli are Voigt's averages, an upper bound. Neighbours are counted within 1.32 times the cation's usual distance to its three nearest anions, and their means are over the cations. The mean bond length averages each kind of bond's median. The formation energy is from the elements' crystals and molecules, whose runs had their own cutoff and k-meshes, with no correction. The electrons' responses are plain r²SCAN's. The spectrum is of independent electrons on a finer mesh, with the empty bands raised by HSE06's shift. Tauc's line is fitted where α is 30,000 to 200,000 per cm, and no gap is given where it ends well below the cells' lowest transitions. The index is at 633 nm, from ε∞ in a finite field, with that spectrum's dispersion.", "check_against_measurements": {"summary": "Against measurements on dense films and bulk glasses of oxides and oxynitrides, this method's mean error, and its root-mean-square error in a change, were: density 1% low and 5% (45 cases); Young's modulus 18% low and 21% (29 cases); index 1% high and 3% (34 cases); dielectric constant κ 3% low and 37% (76 cases); Tauc gap 13% low and 23% (31 cases, and 1 with no value). Over amorphous materials of all sorts, they were 1% high and 2% for 50 bond lengths, and 1% high and 13% for 53 coordination numbers. No formation energy or thermal conductivity was compared.", "properties": {"density": {"bar": "met", "least_change_taken_as_resolved": "12%"}, "Young's modulus": {"bar": "missed, with an error in a change of 21% (23% among films), against a bar of 11% and 64% for predicting no change", "least_change_taken_as_resolved": "26%"}, "refractive index": {"bar": "missed, with an error in a change of 4.1% among films, against a bar of 3.5% and 19% for predicting no change", "least_change_taken_as_resolved": "7%"}, "dielectric constant κ": {"bar": "missed, with an error in a change of 37% (45% among films), against a bar of 15% and 90% for predicting no change", "least_change_taken_as_resolved": "57%"}, "mean bond length": {"bar": "missed, with an error in a change of 2.7% among films, against a bar of 2% and 22% for predicting no change", "least_change_taken_as_resolved": "4%"}, "mean coordination number": {"bar": "missed, with an error in a change of 13% (15% among films), against a bar of 10% and 69% for predicting no change", "least_change_taken_as_resolved": "17%"}}}, "atoms_in_the_cell": {"Ga": 18, "In": 16, "O": 63, "Sn": 6}, "density_g_per_cm3": 6.118, "youngs_modulus_gpa": 107.58, "mean_coordination": 5.1, "mean_bond_length_angstrom": 2.031, "formation_energy_ev_per_atom": -1.867, "bulk_modulus_gpa": 96.8, "shear_modulus_gpa": 40.912, "failures": [], "structure_from_the_learned_potential": {"cubic_cell_side_angstrom": 10.97, "positions_angstrom": {"Ga": [[5.333, 6.855, 8.424], [6.623, 10.449, 2.567], [4.932, 10.005, 7.605], [1.248, 9.973, 0.823], [5.597, 1.692, 4.457], [0.717, 8.782, 3.935], [10.427, 3.245, 2.836], [7.736, 0.334, 6.307], [8.871, 9.671, 0.543], [9.478, 3.48, 10.833], [10.589, 0.102, 6.518], [10.684, 7.486, 1.299], [2.969, 4.494, 8.77], [0.53, 9.28, 9.176], [2.553, 6.715, 0.355], [8.765, 2.873, 5.429], [2.733, 1.025, 6.167], [5.928, 9.22, 10.65]], "In": [[7.68, 5.294, 7.537], [9.517, 8.227, 6.554], [10.821, 5.921, 9.088], [1.893, 6.071, 3.617], [6.534, 8.129, 5.225], [10.534, 2.324, 8.451], [1.933, 3.775, 0.532], [4.98, 5.04, 5.351], [9.765, 0.086, 3.433], [4.383, 1.216, 1.069], [1.141, 3.816, 5.856], [8.077, 6.344, 0.769], [7.086, 3.862, 2.562], [3.89, 9.692, 4.164], [7.757, 0.898, 9.416], [1.954, 6.746, 6.917]], "O": [[6.626, 7.867, 0.729], [5.671, 3.487, 4.061], [1.343, 8.059, 0.698], [4.806, 9.151, 5.975], [10.062, 6.278, 0.039], [0.211, 9.792, 2.447], [4.359, 0.765, 3.319], [6.469, 5.713, 9.416], [2.512, 5.511, 1.786], [4.051, 7.689, 0.647], [8.398, 4.76, 5.563], [6.85, 0.354, 4.174], [5.349, 6.564, 4.007], [1.345, 2.495, 9.772], [8.534, 5.464, 2.711], [10.813, 3.711, 1.125], [3.26, 10.814, 7.606], [2.566, 10.895, 1.693], [5.241, 8.694, 8.968], [10.288, 3.124, 6.484], [7.743, 9.486, 6.382], [10.566, 9.691, 5.058], [10.526, 9.717, 10.734], [6.238, 0.359, 7.85], [0.251, 1.601, 3.069], [7.622, 9.953, 10.182], [1.792, 5.442, 10.172], [10.633, 9.611, 7.637], [7.157, 2.122, 6.117], [9.172, 6.693, 7.95], [2.445, 8.125, 4.01], [9.364, 0.91, 5.288], [3.667, 6.162, 8.084], [9.436, 1.724, 10.319], [6.202, 6.728, 6.775], [9.073, 0.819, 7.748], [9.012, 8.148, 1.545], [3.427, 2.739, 7.936], [2.9, 2.587, 1.858], [2.334, 2.445, 4.939], [4.601, 1.391, 5.973], [0.193, 6.851, 5.692], [1.368, 4.794, 7.698], [8.513, 7.536, 4.82], [3.971, 4.104, 10.321], [4.337, 1.002, 10.001], [7.918, 4.228, 0.401], [1.827, 10.351, 9.955], [5.991, 2.608, 1.152], [5.704, 8.918, 3.25], [2.213, 10.817, 4.744], [0.052, 7.081, 3.117], [1.099, 7.604, 8.647], [9.696, 4.151, 9.111], [1.052, 1.127, 7.245], [2.81, 5.388, 5.363], [5.958, 5.364, 1.407], [8.754, 2.811, 3.488], [5.739, 4.234, 7.079], [6.632, 2.721, 9.191], [0.187, 4.541, 4.014], [8.352, 10.788, 1.946], [5.608, 10.46, 1.026]], "Sn": [[5.468, 2.317, 7.564], [2.239, 1.277, 3.218], [9.588, 5.966, 4.341], [5.295, 7.139, 2.079], [2.606, 1.068, 9.116], [5.941, 4.042, 10.651]]}}, "structure_relaxed_by_dft": {"cubic_cell_side_angstrom": 10.931, "positions_angstrom": {"Ga": [[5.34, 6.82, 8.389], [6.588, 10.418, 2.557], [4.913, 9.957, 7.568], [1.235, 9.95, 0.832], [5.603, 1.69, 4.473], [0.715, 8.726, 3.951], [10.383, 3.232, 2.821], [7.697, 0.325, 6.291], [8.828, 9.631, 0.532], [9.439, 3.491, 10.793], [10.539, 0.108, 6.51], [10.648, 7.445, 1.282], [2.95, 4.488, 8.724], [0.551, 9.25, 9.153], [2.563, 6.72, 0.309], [8.726, 2.86, 5.405], [2.719, 0.992, 6.14], [5.866, 9.155, 10.62]], "In": [[7.703, 5.225, 7.559], [9.469, 8.21, 6.537], [10.79, 5.911, 9.023], [1.922, 6.027, 3.579], [6.514, 8.09, 5.194], [10.473, 2.333, 8.422], [1.953, 3.777, 0.526], [4.985, 5.032, 5.376], [9.714, 0.082, 3.424], [4.364, 1.213, 1.061], [1.152, 3.797, 5.837], [8.042, 6.322, 0.741], [7.043, 3.856, 2.569], [3.881, 9.649, 4.121], [7.717, 0.882, 9.417], [1.975, 6.748, 6.856]], "O": [[6.607, 7.834, 0.755], [5.633, 3.487, 4.064], [1.34, 8.041, 0.667], [4.778, 9.099, 5.94], [10.027, 6.239, 0.013], [0.21, 9.746, 2.456], [4.369, 0.757, 3.318], [6.47, 5.699, 9.416], [2.609, 5.522, 1.757], [4.061, 7.717, 0.598], [8.374, 4.754, 5.544], [6.844, 0.32, 4.188], [5.332, 6.523, 3.992], [1.33, 2.522, 9.729], [8.512, 5.434, 2.688], [10.792, 3.72, 1.115], [3.229, 10.752, 7.593], [2.581, 10.838, 1.709], [5.201, 8.646, 8.929], [10.255, 3.115, 6.459], [7.69, 9.436, 6.393], [10.515, 9.661, 5.057], [10.485, 9.705, 10.693], [6.212, 0.352, 7.846], [0.246, 1.584, 3.049], [7.572, 9.887, 10.133], [1.786, 5.433, 10.12], [10.563, 9.591, 7.648], [7.105, 2.118, 6.084], [9.14, 6.694, 7.933], [2.456, 8.071, 4.007], [9.323, 0.915, 5.274], [3.674, 6.13, 8.017], [9.405, 1.724, 10.301], [6.22, 6.674, 6.742], [9.017, 0.836, 7.734], [8.978, 8.11, 1.546], [3.394, 2.751, 7.885], [2.894, 2.588, 1.862], [2.329, 2.42, 4.918], [4.585, 1.358, 5.976], [0.202, 6.878, 5.655], [1.342, 4.808, 7.656], [8.493, 7.541, 4.765], [3.952, 4.096, 10.282], [4.319, 1.065, 9.943], [7.878, 4.209, 0.425], [1.83, 10.348, 9.943], [5.973, 2.578, 1.164], [5.682, 8.874, 3.226], [2.193, 10.751, 4.718], [0.076, 7.032, 3.087], [1.146, 7.59, 8.603], [9.576, 4.163, 9.036], [1.049, 1.132, 7.232], [2.814, 5.35, 5.336], [5.889, 5.327, 1.409], [8.704, 2.775, 3.46], [5.738, 4.205, 7.096], [6.621, 2.713, 9.185], [0.197, 4.517, 4.003], [8.312, 10.759, 1.931], [5.572, 10.43, 1.007]], "Sn": [[5.435, 2.298, 7.574], [2.231, 1.266, 3.209], [9.558, 5.955, 4.314], [5.247, 7.1, 2.068], [2.577, 1.084, 9.071], [5.913, 4.02, 10.632]]}}, "run_times": ["melt and quench on the learned potential PET-MAD-S 1.6 (with VASP's single points, to correct its pressure), 6 runs (103 atoms): 2,333 to 7,913 s each on 16 vCPUs (AMD EPYC, Intel Xeon).", "r²SCAN+rVV10 relaxation in VASP, 6 runs (103 atoms): 1,681 to 10,515 s each on 16 vCPUs (AMD EPYC, Intel Xeon).", "r²SCAN response to a field in VASP, 4 runs (103 atoms): 1,510 to 3,728 s each on 16 vCPUs (AMD EPYC, Intel Xeon).", "r²SCAN+rVV10 force constants in VASP, 4 runs (103 atoms): 1,580 to 2,333 s each on 16 vCPUs (AMD EPYC).", "r²SCAN+rVV10 elastic constants in VASP, 6 runs (103 atoms): 2,816 to 6,065 s each on 16 vCPUs (AMD EPYC, Intel Xeon).", "HSE06 levels in VASP, 4 runs (103 atoms): 279 to 407 s each on 16 vCPUs (AMD EPYC, Intel Xeon).", "r²SCAN optical spectrum in VASP, 4 runs (103 atoms): 1,473 to 1,879 s each on 16 vCPUs (AMD EPYC, Intel Xeon)."]}